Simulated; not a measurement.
{"material": "amorphous Ge₃₅As₁₅Sn₁₅Te₃₅", "nominal_atomic_percent": {"As": 15.0, "Ge": 35.0, "Sn": 15.0, "Te": 35.0}, "how_its_cells_were_made": "A learned potential (a NEP) cooled 6 melts of about 100 atoms (starting temperature 1200 K) at 0.7 K/ps, under 0.3 GPa, and another, PET-MAD, annealed them. VASP, in r²SCAN+rVV10 without spin, then relaxed each glass's atoms and volume at 0 K. The melts were cooled under a load, which was chosen to bring six trial glasses near their measured densities. So fast a quench leaves more disorder than a real glass has, and the composition may really crystallise or unmix.", "cell": "Number 5 of 6. One cell's values scatter about the glass's.", "atoms_in_the_cell": {"As": 14, "Ge": 34, "Sn": 15, "Te": 34}, "structure": {"method": "A learned potential's quench, last relaxed in r²SCAN+rVV10 by our DFT code.", "cubic_cell_side_angstrom": 14.06, "positions_angstrom": {"As": [[12.16, 8.31, 1.88], [8.63, 5.02, 2.92], [11.99, 5.61, 4.56], [6.19, 5.0, 3.06], [0.55, 8.72, 5.17], [10.97, 7.81, 3.98], [8.11, 4.47, 9.12], [4.14, 2.24, 4.99], [10.46, 5.81, 6.48], [8.35, 5.55, 5.29], [5.33, 11.95, 2.9], [7.77, 1.19, 3.85], [9.04, 8.73, 7.88], [5.07, 1.87, 1.04]], "Ge": [[0.78, 11.02, 8.43], [2.11, 0.54, 6.98], [8.55, 1.87, 6.49], [3.79, 0.9, 11.14], [5.33, 7.86, 0.68], [11.63, 12.13, 4.88], [3.3, 4.6, 4.89], [3.16, 10.76, 3.67], [5.74, 5.37, 0.67], [11.49, 8.94, 7.55], [6.56, 11.15, 0.85], [2.08, 12.61, 9.88], [9.55, 12.73, 8.38], [9.27, 12.88, 12.28], [8.11, 0.69, 8.71], [6.55, 9.59, 4.27], [2.33, 0.23, 13.22], [1.5, 4.66, 13.97], [8.3, 2.38, 10.52], [13.93, 6.47, 5.91], [9.88, 3.7, 7.59], [1.51, 4.69, 6.62], [3.9, 3.79, 0.03], [4.7, 12.45, 9.62], [5.83, 2.59, 3.21], [12.69, 0.68, 7.91], [11.52, 10.69, 1.81], [10.71, 2.51, 11.13], [11.97, 4.32, 12.49], [7.73, 7.9, 5.86], [3.46, 7.08, 6.01], [12.28, 9.55, 5.23], [2.23, 9.14, 7.53], [4.54, 6.92, 11.1]], "Sn": [[9.88, 6.7, 0.71], [8.48, 7.08, 10.12], [10.42, 2.71, 3.22], [8.1, 13.6, 1.54], [14.02, 2.1, 3.09], [1.03, 7.05, 10.57], [4.34, 10.31, 13.29], [5.9, 13.63, 5.24], [7.18, 1.81, 13.05], [13.05, 9.02, 11.97], [6.02, 10.26, 8.44], [3.75, 13.65, 1.4], [6.45, 4.08, 6.9], [0.9, 7.96, 2.46], [12.64, 13.49, 13.88]], "Te": [[2.38, 0.55, 3.76], [0.16, 2.37, 6.23], [8.7, 11.12, 10.35], [7.81, 11.77, 6.46], [5.72, 7.02, 7.47], [12.89, 6.84, 8.27], [4.89, 3.3, 11.67], [1.5, 4.66, 2.94], [5.59, 12.97, 12.17], [12.03, 3.29, 9.0], [10.37, 1.15, 0.71], [3.37, 9.29, 10.23], [10.86, 0.71, 5.65], [11.49, 14.05, 11.08], [3.86, 11.11, 6.63], [9.46, 11.53, 3.27], [4.23, 8.22, 3.63], [10.82, 10.78, 13.33], [13.32, 12.46, 2.72], [7.96, 4.66, 13.46], [0.32, 4.27, 11.39], [2.62, 7.08, 13.16], [1.19, 1.02, 9.57], [12.38, 10.6, 9.52], [5.43, 0.76, 8.45], [12.05, 4.64, 1.04], [2.71, 5.19, 8.91], [11.05, 6.81, 11.67], [7.62, 8.8, 1.88], [1.92, 10.5, 1.26], [1.26, 12.04, 12.3], [0.39, 1.73, 0.08], [6.55, 8.41, 12.27], [0.23, 12.61, 6.42]]}}, "density": {"method": "The volume that VASP's r²SCAN+rVV10 gave after the learned potential's quench.", "known_error": "It was about 4% under the measured density in 32 chalcogenide glasses and films.", "g_per_cm3": 5.76}, "thermal_conductivity": {"method": "Calculated by the harmonic theory of Allen and Feldman, in r²SCAN+rVV10 without spin, by our plane-wave PAW DFT code. That relaxed the cell's atoms again at its volume, to 0.003 eV/Å, and found its force constants by perturbation theory, at 300 eV and Γ. They were interpolated to 4×4×4 wavevectors. The long-ranged forces of the Born charges are left out in this cell, where the filled and empty levels at that k-point, which may be a defect's, lie within 0.5 eV, and the levels there are smeared by 0.05 eV. A mode's diffusivity sums its couplings to the others by the heat flux, and we gave that sum's delta function a Gaussian's standard deviation of 0.35 meV, which is four spacings of the lower half of the modes. The modes have Bose–Einstein statistics, and the structure is frozen at every temperature. Anharmonicity, the long free paths of sound waves, any electrons' heat and a film's interfaces are left out.", "known_error": "It usually reads low, and it failed its check on changes. For about 35 chalcogenide glasses and films at room temperature, it gave a median of about 0.75 of the measured value, and 0.6 to 1.15 for eight in ten. Most bulk selenides read about 0.7, as did Ge₂Sb₂Te₅, the best-measured film, while one laboratory's films and two Te-rich glasses mostly read high. It followed the changes among bulk Ge–Ga–Se glasses, but among like tellurides it did worse than assuming none. Other temperatures are unchecked, and many such glasses soften or crystallise below 600 K.", "at_300_k_w_per_m_k": 0.197, "along_x_y_and_z_at_300_k_w_per_m_k": [0.178, 0.195, 0.22], "by_temperature_w_per_m_k": {"100 K": 0.182, "150 K": 0.191, "200 K": 0.195, "250 K": 0.196, "300 K": 0.197, "400 K": 0.198, "500 K": 0.199, "600 K": 0.199}}, "run_times": ["r²SCAN+rVV10 relaxation, perturbation theory and Allen–Feldman sums in our DFT code (97 atoms): 944 s on 16 vCPUs (AMD EPYC)."]}